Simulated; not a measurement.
{"formula": "KTlSr2Br6", "space_group": "R3", "property": "effective masses", "method": {"name": "r²SCAN+rVV10 without spin–orbit coupling or phonons, as the bare bands' conductivity masses, averaged over each edge's carriers at 300 K", "program": "The DFT code and BoltzTraP2 26.3.1"}, "notes": ["A carrier's mass is the harmonic mean over directions.", "The distance to the next band is the least at one k-point, among the states within 0.1 eV of the edge.", "Spin–orbit coupling on its heavy atoms can change the masses markedly.", "Coordinates of k are in the reciprocal axes of the conventional cell.", "The remaining notes are on the crystal's structure and ground state.", "Without spin–orbit coupling, the gap in r²SCAN+rVV10 of a halide of Tl or Pb is typically about 10% too narrow.", "With spin–orbit coupling a gap in r²SCAN+rVV10 is usually too narrow, so it needn't be nearer the real one than the gap without."], "caution": "Some of these results are doubtful; see the notes after them.", "structure": {"cell": {"a": 8.066, "c": 20.161}, "sites": [["K", "3a", 0, 0, 0], ["Tl", "3a", 0, 0, 0.5017], ["Sr", "3a", 0, 0, 0.2872], ["Sr", "3a", 0, 0, 0.7858], ["Br", "9b", 0.0197, 0.6191, 0.5477], ["Br", "9b", 0.0219, 0.3934, 0.0488]], "relaxed_in": "r²SCAN+rVV10", "starting_structure": "a calculated one from the Alexandria database"}, "values": {"electron_mass_mₑ": 0.97, "electron_masses_by_direction_mₑ": {"in the ab plane": 1.1, "along c": 0.78}, "electron_density_of_states_mass_mₑ": 0.94, "effective_density_of_conduction_states_at_300_K_per_cm3": 2.3e+19, "conduction_bottom_at": "zone-boundary point k = (0, 0, 1.5)", "distance_to_the_next_conduction_band_eV": 0.94, "hole_mass_mₑ": 5.8, "hole_masses_by_direction_mₑ": {"in the ab plane": 4.8, "along c": 9.9}, "hole_density_of_states_mass_mₑ": 5.9, "effective_density_of_valence_states_at_300_K_per_cm3": 3.6e+20, "valence_top_at": "zone-boundary point k = (0, 0, 1.5)", "distance_to_the_next_valence_band_eV": 0.56}, "ground_state": {"method": "r²SCAN+rVV10", "program": "dft", "energy_above_hull_meV_per_atom": 59, "magnetic_order": "none"}, "notes_on_the_results": {"on_the_method": {"known_error": "We have no test on bands as narrow as its holes', whose masses depend strongly on the functional, and whose real carriers often hop as small polarons."}}, "run_times": {"this_property": ["r²SCAN+rVV10 single point with band energies (10 atoms, 3×3×3 k-mesh, bands at 23 k-points): 19 s on 4 vCPUs (Intel Xeon).", "r²SCAN+rVV10 single point with band energies, 4 runs (10 atoms, 3×3×3 k-mesh): from 15 s (bands at 173 k-points) to 54 s (bands at 320 k-points) on 16 vCPUs (Intel Xeon), summing to 2.1 min.", "BoltzTraP2, band interpolation and Boltzmann transport (10 atoms, 2 bands, 255 irreducible k-points): 4 s on 4 vCPUs (AMD EPYC).", "Together these used 35 vCPU-minutes."]}}